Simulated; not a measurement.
{"fragment": "Ir(CH2CHCH2)3", "formula": "IrC9H15", "covered_by": "CH2CHCH2*, 5 in the cell, or 2.8 a nm²", "face": "IrAl(110)", "about": "Part of a network of reactions for the thermal atomic layer deposition of IrAl on itself. The slab was cut from the crystal at rev-vdW-DF2's lattice (a = 3.006 Å), and is 6.5 Å thick, with its lowest 50% of atoms held and Al and Ir outermost. In rev-vdW-DF2 it had the lowest surface energy, by only 1 to 3%, of 8 endings of 5 low-index faces that aren't polar, each in its smallest cell, at chemical potentials midway between those of the film's equilibria with its two neighbouring solids. In rev-vdW-DF2's tests of this slab with Cl, CO and an adatom, a finer k-mesh than the energies' moved an energy of adsorption by up to 0.04 eV (2.2%), a wider cell (where the site was the same) by 0.02 eV (1.0%), and more held layers by 0.08 eV (4.1%), where the percentages are of those energies' mean size.", "method": "Plane-wave PAW DFT in our DFT code. rev-vdW-DF2 made the structures and vibrations, from starts that learned potentials proposed, and r²SCAN+rVV10, optB88-vdW and RPBE are single points on those structures. optB88-vdW is close kin to rev-vdW-DF2, so their agreement shows little. RPBE has no dispersion, so it binds large fragments too weakly, to the slab and to each other. A star marks what is adsorbed. Energies are electronic, with no zero-point energy unless they say so. PET-MAD ran with D3 dispersion. The slab is Al56Ir56, with its lowest 56 atoms held, in a cell of 1.79 nm² by 27.5 Å, with a dipole correction. Its k-mesh is 2×2 shifted for structures and 2×2 shifted for energies, which are extrapolated from a Gaussian smearing of 0.2 eV. Each energy had a search for lower electronic states. rev-vdW-DF2's also tested for a magnet, and the other methods have spin only where it found one. In a bond or a structure the slab's atoms are marked (s) and the layer's (l), and z is from the slab's highest atom under the layer alone. Atoms count as bonded within 1.22 times the sum of their covalent radii plus 0.1 Å, and hollows of different stacking aren't told apart. Wavenumbers are with the slab held still, so by the reduced mass the stretch of a bond to one of its atoms is too low, by up to about half where that atom is much the lighter. The layer is held still too, so the stretch of a heavy atom's bond to one of its light atoms can be several times too low. The layer's copies are spectators, and whatever the equation names is added to them. Every structure has that same count, which stay whole on the slab but are arranged anew, and its energy is taken against the layer alone, as its own search arranged it, which needn't be the lowest way. What is added can squeeze the spectators into the rest of a small cell, which can cost more than on a wide face at this coverage. Only a metal atom that is added, bare or in a complex, may bond to spectators, and not if one of its ligands is their like. Any other bond to one counts as another species, and so as another step. Whether such a layer would form, or last at a process's temperature, isn't tested here.", "the_layer_alone_in_rev-vdW-DF2": {"copies_by_their_bonds": {"C to 1 Ir (×3)": 5}}, "known_errors": ["Against 9 binding energies of H, O and small molecules on Ru, Rh and Ir, derived from measurements, the mean absolute error was 0.33 eV (29% of the mean size) in rev-vdW-DF2, 0.49 (43%) in r²SCAN+rVV10, 0.33 (29%) in optB88-vdW and 0.29 (25%) in RPBE. In rev-vdW-DF2, all of them were too strong. RPBE's error is mostly that of NH₃ and two alkanes, which it binds too weakly or not at all. In rev-vdW-DF2, 7 differences between them of over 0.2 eV (0.61 on average) were 25% off, and 100% had the right sign. So rev-vdW-DF2 missed our pass mark (0.2 eV and 25%, with differences under 50% off and 85% right in sign). Trends between faces are barely tested. No measured case had a halogen, a precursor or a large ligand, or was on Mo or a compound.", "In all 26 whole reactions that were checked against tabulated enthalpies (of metal halides, carbonyls and RuO₄), all four methods put the way from the gaseous precursor to the film too far uphill, by a mean 1.6 to 1.9 eV a molecule (47% to 57% of the mean size). Their spread doesn't show this error, and how it's shared among the steps is unknown.", "That check is of clean faces. Among spectators only two values were checked, water's binding among O on Ru and CO's barrier to burning among O on Rh (with 0.44 of a layer, against the measured 0.5), and the mean absolute error was 0.18 eV (20% of the mean size) in rev-vdW-DF2, 0.33 (37%) in r²SCAN+rVV10, 0.18 (21%) in optB88-vdW and 0.27 (30%) in RPBE. These are too few for a pass.", "A lower arrangement may exist. A fragment that is no step's reactant has seldom had such a start.", "Of 161 random states and tops on covered faces, a search twice as long from another seed found one lower by over 0.1 eV for 29 (18%), by 1.12 eV at most, and only a higher one for 25. It found one for 1 of the 2 that had none.", "In 14 random cases with no spin in the narrower cells, VASP's r²SCAN+rVV10 gave the saddles' heights over their two ends within 0.008 eV of this program's on average (1.0% of their mean size), and 0.04 eV at worst."], "search": "The learned potential PET-MAD relaxed 56 starts, and then 32 changes to the lowest. The starts brought the free molecule down onto the layer or into a hole in it, or took its poses from the clean face, so a lower form may lie behind a barrier. One more had DFT's state on the clean face, held while the spectators settled. Another learned potential relaxed the lowest again. DFT relaxed 6 of the proposed structures.", "reaction": "Ir(CH2CHCH2)3(g) → Ir(CH2CHCH2)3*", "its_energy_eV": {"covered": {"rev-vdW-DF2": -0.63, "r²SCAN+rVV10": -0.72, "optB88-vdW": -0.84, "RPBE": 0.44, "range": "1.28 eV, 195% of their mean size (0.21 eV without RPBE)", "signs": "differ, but only by RPBE's"}, "clean": {"rev-vdW-DF2": -0.73, "r²SCAN+rVV10": -0.98, "optB88-vdW": -0.77, "RPBE": 0.46}}, "rise_from_the_clean_face_eV": {"rev-vdW-DF2": 0.1, "r²SCAN+rVV10": 0.25, "optB88-vdW": -0.07, "RPBE": -0.02, "range": "0.32 eV, 291% of their mean size (0.32 eV without RPBE)", "signs": "differ"}, "in_rev-vdW-DF2": {"bonded": "it lies clear of the slab", "bonded_on_the_clean_face": "C to 1 Ir", "bonds_to_the_slab_Å": "none, and the nearest contact is 2.81 Å", "own_bonds_Å": {"Ir1–C2": 2.21, "Ir1–C5": 2.14, "C2–C5": 1.43, "Ir1–C7": 2.22, "C5–C7": 1.43, "Ir1–C10": 2.22, "Ir1–C13": 2.13, "C10–C13": 1.43, "Ir1–C15": 2.18, "C13–C15": 1.43, "Ir1–C18": 2.24, "Ir1–C21": 2.17, "C18–C21": 1.42, "Ir1–C23": 2.19, "C21–C23": 1.43}, "bader_charge_e": -0.05, "bader_charges_e": {"Ir1": 0.61, "C2": -0.11, "C5": -0.09, "C7": -0.13, "C10": -0.11, "C13": -0.07, "C15": -0.1, "C18": -0.13, "C21": -0.07, "C23": -0.13}, "work_function_eV": {"the_layer_alone": 4.01, "with_it": 3.9}, "wavenumbers_cm-1": "19 25 30 40 47 55 94 145 170 179 193 202 307 330 331 350 373 387 405 417 425 569 577 592 763 784 787 791 798 811 881 888 900 904 911 913 919 933 945 954 954 964 991 998 1008 1168 1176 1179 1192 1201 1214 1370 1376 1377 1439 1442 1455 1463 1464 1470 2986 3001 3014 3016 3017 3023 3029 3040 3059 3082 3095 3096 3097 3100 3104", "to_the_nearest_spectators_Å": ["H9–H(l) 2.21", "H25–H(l) 2.29", "H24–H(l) 2.33"], "structure_Å": "Ir1 0.00 0.00 5.00; C2 -0.62 2.03 5.62; H3 -1.61 2.22 5.20; H4 -0.50 2.32 6.67; C5 0.53 2.06 4.78; H6 1.51 2.30 5.22; C7 0.47 1.52 3.46; H8 1.40 1.45 2.89; H9 -0.41 1.68 2.83; C10 0.10 -1.08 6.93; H11 0.17 -2.15 6.71; H12 -0.59 -0.83 7.74; C13 1.24 -0.25 6.71; H14 1.38 0.66 7.30; C15 2.04 -0.51 5.56; H16 2.25 -1.54 5.26; H17 2.84 0.20 5.31; C18 -1.99 -0.26 4.02; H19 -2.88 0.09 4.55; H20 -1.89 0.08 2.98; C21 -1.43 -1.51 4.38; H22 -1.85 -2.10 5.21; C23 -0.16 -1.84 3.82; H24 0.36 -2.74 4.19; H25 0.04 -1.58 2.77; H(l) -1.89 3.29 2.49; H(l) 2.29 -1.82 2.48; H(l) 0.95 -4.30 2.56"}, "notes": ["Ir(CH2CHCH2)3* is bound differently on the clean face (C to 1 Ir), so the two faces' values are of unlike states."], "run_times": ["a search for a fragment's layers with the learned potential PET-MAD (224 atoms): 12,138 s on 16 vCPUs (AMD EPYC).", "anneals by molecular dynamics, and relaxations with a learned potential, and not DFT (152 atoms): 91 s on one shared H100.", "relaxations with a learned potential, and not DFT, 2 runs (152 to 177 atoms): 2 s each on one shared H100.", "rev-vdW-DF2 relaxation of a slab in our DFT code, 10 runs (152 to 177 atoms): 191 to 1,985 s each on 16 vCPUs (AMD EPYC, Intel Xeon).", "rev-vdW-DF2 single point on a slab in our DFT code, with a search for lower electronic states, 4 runs (152 to 177 atoms): 82 to 500 s each on 16 vCPUs (AMD EPYC).", "a search for a fragment's poses with the learned potential PET-MAD (137 atoms): 1,326 s on 16 vCPUs (AMD EPYC).", "a search for a fragment's poses among spectators with the learned potential PET-MAD, 2 runs (177 atoms): 599 to 691 s each on 16 vCPUs (AMD EPYC).", "a search for spectators' places around a held fragment with the learned potential PET-MAD (177 atoms): 214 s on 16 vCPUs (AMD EPYC).", "r²SCAN+rVV10 single point on a slab in our DFT code, with a search for lower electronic states, 2 runs (152 to 177 atoms): 183 to 259 s each on 16 vCPUs (AMD EPYC).", "optB88-vdW single point on a slab in our DFT code, with a search for lower electronic states, 2 runs (152 to 177 atoms): 78 to 90 s each on 16 vCPUs (AMD EPYC, Intel Xeon).", "RPBE single point on a slab in our DFT code, with a search for lower electronic states, 2 runs (152 to 177 atoms): 56 to 78 s each on 16 vCPUs (AMD EPYC).", "rev-vdW-DF2 force constants of an adsorbate by finite differences in our DFT code, 5 runs (177 atoms): 903 to 1,026 s each on 16 vCPUs (AMD EPYC)."]}